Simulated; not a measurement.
{"formula": "C12H32Cl2CuN4O8", "space_group": "P-1", "property": "band gap and magnetic moments under pressure", "method": {"name": "r²SCAN+rVV10, from cells of slightly less and more volume with the shape and atoms relaxed, at 0 K", "program": "dft", "known_error": "In our tests of r²SCAN on nine mostly stiff crystals without moments, the gap's dE/d ln V was on average 1.0 eV from the measured one and its dE/dP 7 meV per GPa, though a soft crystal's error per GPa can be many times that, and those tests say nothing of a magnet's slopes."}, "notes": ["Its molecules, chains or layers are only weakly bound to one another, so the modulus, and any slope per GPa, is rough.", "The remaining notes are on the crystal's structure and ground state.", "Without a U, the gap in r²SCAN+rVV10 of a compound with moments on an open d shell can be several times too narrow.", "r²SCAN+rVV10 can choose the wrong magnetic order, or give one to a crystal that really has none."], "caution": "Some of these results are doubtful; see the notes after them.", "structure": {"cell": {"a": 7.693, "b": 8.461, "c": 9.708, "alpha": 65.11, "beta": 66.81, "gamma": 64.48}, "sites": [["N", "2i", 0.0595, 0.1302, 0.7592], ["N", "2i", 0.1496, 0.7685, 0.9413], ["H", "2i", -0.0236, 0.967, 0.7005], ["H", "2i", 0.0446, 0.7102, 0.9663], ["H", "2i", 0.0585, 0.6643, 0.4282], ["H", "2i", 0.1175, 0.5972, 0.2619], ["H", "2i", 0.1729, 0.2981, 0.7826], ["H", "2i", 0.1841, 0.0312, 0.561], ["H", "2i", 0.2522, 0.671, 0.0013], ["H", "2i", 0.2525, 0.3501, 0.4856], ["H", "2i", 0.2732, 0.6977, 0.729], ["H", "2i", 0.3033, 0.8334, 0.2938], ["H", "2i", 0.3419, 0.8058, 0.1134], ["H", "2i", 0.3343, 0.0722, 0.7998], ["H", "2i", 0.3921, 0.8196, 0.7521], ["H", "2i", 0.4198, 0.6128, 0.2676], ["H", "2i", 0.4326, 0.1304, 0.5135], ["H", "2i", 0.455, 0.3027, 0.5558], ["Cu", "1a", 0, 0, 0], ["C", "2i", 0.1041, 0.7079, 0.2991], ["C", "2i", 0.1142, 0.9861, 0.6869], ["C", "2i", 0.2328, 0.1863, 0.732], ["C", "2i", 0.248, 0.809, 0.7708], ["C", "2i", 0.302, 0.7435, 0.2406], ["C", "2i", 0.3486, 0.2455, 0.5614], ["O", "2i", 0.0441, 0.3931, 0.1883], ["O", "2i", 0.2715, 0.1933, 0.0368], ["O", "2i", 0.2961, 0.131, 0.2914], ["O", "2i", 0.3827, 0.3829, 0.0843], ["Cl", "2i", 0.2489, 0.2747, 0.1501]], "relaxed_in": "r²SCAN+rVV10", "starting_structure": "a measured one from the Crystallography Open Database"}, "values": {"gap_slope_with_pressure_meV_per_GPa": -12.5, "gap_slope_with_log_volume_eV": 0.16, "least_direct_gap_slope_with_log_volume_eV": 0.47, "log_moment_slope_with_log_volume": null, "hydrostatic_bulk_modulus_GPa": 12.6}, "ground_state": {"method": "r²SCAN+rVV10", "program": "dft", "energy_above_hull_meV_per_atom": 435, "band_gap_eV": 1.52, "magnetic_order": "ferromagnetic", "kind_of_order_is_decided_in_this_method": false}, "notes_on_the_results": {"notes": ["With 2% less and more volume (steps of 0.02 in ln V), and the shape and atoms relaxed, in the same magnetic order, the pressure changes by +0.28 and −0.22 GPa, which is a bulk modulus of 12.6 GPa. Each 1% of volume changes a by 0.42%, b by 0.40% and c by 0.32%, and the angles too.", "The r²SCAN+rVV10 gap changes by −3 meV when squeezed and by +3 meV when stretched, so dE/d ln V is 0.16 eV and dE/dP is −12.5 meV per GPa.", "The least direct gap changes by −8 meV when squeezed and by +11 meV when stretched, so its dE/d ln V is 0.47 eV and its dE/dP is −37.5 meV per GPa.", "The moments are too weak for a slope, at 0.020 μB per atom. From the squeezed cell to the stretched one, the integral of the spin density's size is 0.020, 0.020 and 0.020 μB per atom.", "A slope of under 1 eV in the volume is within the method's error, so even its sign is unsure.", "The remaining notes are on the crystal's structure and ground state.", "Its volume ends 8% smaller than in the measured structure from which it began. The calculation leaves out thermal and zero-point expansion.", "The magnetic order is undecided, since the lowest states are too close to rank with confidence. The spins lie 7.7 Å or more apart and hardly couple, so they would be paramagnetic at all but the lowest temperatures."]}, "run_times": {"this_property": ["r²SCAN+rVV10 relaxation in a fixed cell, 11 runs (59 atoms, 100 k-points, spin-polarised): from 82 s (1 step) to 5.0 min (8 steps) on 16 vCPUs (Intel Xeon), summing to 36 min.", "r²SCAN+rVV10 single point with band energies, 3 runs (59 atoms, 100 k-points, bands at 54 k-points, spin-polarised): 81 to 98 s each on 16 vCPUs (Intel Xeon), summing to 4.6 min.", "Together these used 11 vCPU-hours."]}}